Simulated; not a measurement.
{"formula": "Ca3Al2As4", "space_group": "Pnnm", "property": "effective masses", "method": {"name": "r²SCAN without spin–orbit coupling or phonons, as the bare bands' conductivity masses, averaged over each edge's carriers at 300 K", "program": "The DFT code and BoltzTraP2 26.3.1", "known_error": "In our tests against HSE06 with spin–orbit coupling, r²SCAN's mean masses were 8% off for the electrons of 12 semiconductors and 13% off for the holes of nine, which were mostly too light."}, "notes": ["A carrier's mass is the harmonic mean over directions.", "The distance to the next band is the least at one k-point, among the states within 0.1 eV of the edge.", "The remaining notes are on the crystal's structure and ground state.", "The gap in r²SCAN is typically 20 to 30% too narrow, by our tests."], "structure": {"cell": {"a": 6.719, "b": 15.662, "c": 4.123}, "sites": [["Ca", "2a", 0, 0, 0], ["Ca", "4g", 0.2898, 0.1995, 0], ["Al", "4g", 0.1247, 0.4177, 0], ["As", "4g", 0.2387, 0.5679, 0], ["As", "4g", 0.2556, 0.8376, 0]], "relaxed_in": "r²SCAN", "starting_structure": "a calculated one from the Alexandria database"}, "values": {"electron_mass_mₑ": 0.34, "electron_masses_by_direction_mₑ": {"along c": 0.13, "along b": 1.4, "along a": 1.8}, "electron_density_of_states_mass_mₑ": 0.67, "effective_density_of_conduction_states_at_300_K_per_cm3": 1.4e+19, "conduction_bottom_at": "Γ", "distance_to_the_next_conduction_band_eV": 0.01, "hole_mass_mₑ": 0.48, "hole_masses_by_direction_mₑ": {"along c": 0.24, "along b": 0.74, "along a": 1.7}, "hole_density_of_states_mass_mₑ": 0.75, "effective_density_of_valence_states_at_300_K_per_cm3": 1.6e+19, "valence_top_at": "Γ", "distance_to_the_next_valence_band_eV": 0.0}, "ground_state": {"method": "r²SCAN", "program": "dft", "energy_above_hull_meV_per_atom": 0, "magnetic_order": "none"}, "run_times": {"this_property": ["r²SCAN single point with band energies, 6 runs (18 atoms, 24 k-points): from 11 s (bands at 36 k-points) to 35 s (bands at 320 k-points) on 16 vCPUs (AMD EPYC), summing to 2.1 min.", "BoltzTraP2, band interpolation and Boltzmann transport (18 atoms, 7 bands, 519 irreducible k-points): 12 s on 4 vCPUs (AMD EPYC).", "Together these used 34 vCPU-minutes."]}}